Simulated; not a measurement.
{"formula": "NaAl11O17", "space_group": "P6_3/mmc", "property": "the elastic constants, and the bulk, shear and Young's moduli", "method": {"name": "small strains, starting from the crystal as relaxed in vdW-DF2", "program": "VASP 6.6.1", "run_in": "vdW-DF2", "as_run": ["VASP strained the relaxed crystal, in vdW-DF2."], "in_general": "The cell is strained slightly along each independent direction, its atoms are relaxed, and the elastic constants are read from the stresses, in the ground state's own method and magnetic order. The moduli are Hill's means for a dense polycrystal at 0 K. They say how a perfect crystal gives at first, and nothing of when it yields or breaks. Our DFT code, VASP or ABINIT gives the forces and stresses, and our own scripts fit the constants to them. Outside our DFT code they also relax the atoms, and they correct VASP's stress for its cutoff.", "caveats": ["Real β-alumina has extra Na and O, disordered in its conducting planes. This is the ideal NaAl₁₁O₁₇."]}, "notes": ["VASP strained the relaxed crystal, in vdW-DF2."], "caution": "Some of these results are doubtful; see the notes after them.", "structure": {"cell": {"a": 5.706, "c": 22.977}, "sites": [["Na", "2c", "1/3", "2/3", 0.25], ["Al", "2a", 0, 0, 0], ["Al", "4f", "1/3", "2/3", 0.5242], ["Al", "4f", "1/3", "2/3", 0.6759], ["Al", "12k", 0.1678, 0.3356, 0.1075], ["O", "2d", "1/3", "2/3", 0.75], ["O", "4e", 0, 0, 0.1409], ["O", "4f", "1/3", "2/3", 0.0561], ["O", "12k", 0.1577, 0.3154, 0.5497], ["O", "12k", 0.4969, 0.9938, 0.1465]], "relaxed_in": "vdW-DF2", "starting_structure": "a calculated one from the Materials Project"}, "values": {"bulk_modulus_in_GPa": null, "shear_modulus_in_GPa": null, "Young's_modulus_in_GPa": null}, "notes_on_the_results": {"notes": ["Stiffness: a strain of about 1% moves atoms by up to 0.46 Å, too far for the stresses to be taken as linear in it, so there are no reliable elastic constants. The crystal is very soft along that motion, or unstable. Atoms of the site Na move furthest, one of them roughly along [1−10], under the strain ε₁ = +0.2%, ε₂ = +0.8%, ε₄ = +0.8%, ε₅ = −1.3%, ε₆ = +0.9% (x along a and y in the plane of a and b).", "A linear fit to the stresses all the same gives, in GPa, C₁₁ = 295, C₁₂ = 124, C₁₃ = 57.9, C₃₃ = 246, C₄₄ = 36.8 (atoms relaxed under strains of about 1%, x along a and y in the plane of a and b). Hill's mean of those gives a bulk modulus of 144 GPa and a shear modulus of 64.7 GPa. These numbers may be far off, and don't count as results."]}, "run_times": {"this_calculation": ["The learned potential PET-OMat, finite-difference Hessian to precondition DFT's relaxation, 4 runs (58 atoms): 19 to 37 s each on 4 vCPUs (AMD EPYC), summing to 1.9 min.", "VASP, vdW-DF2 relaxation in a fixed cell for the elastic constants, 4 runs (58 atoms, 50 k-points): from 12 min (4 steps) to 1.8 h (16 steps) on 32 vCPUs, summing to 2.9 h.", "Together these used 93 vCPU-hours."]}}